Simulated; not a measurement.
{"formula": "Tl2TeI6", "space_group": "P2_1/c", "property": "the gap and the moments in HISS, a hybrid with two range separations", "method": {"name": "a middle-range hybrid, starting from the crystal as relaxed in r²SCAN+rVV10", "program": "dft", "run_in": "HISS", "in_general": "HISS has exact exchange only at middle range (Lucero et al., 2012). Spin–orbit coupling and zero-point motion are left out. Allowing for those, in our tests it usually beat HSE06 in main-group semiconductors above 1.5 eV (tetrahedral ones mostly within 0.3), copper and silver halides, and wide-gap ionic crystals, though there it stays too narrow. Narrower gaps were too wide, and transition-metal oxides' by up to 3 eV. The DFT code gives the levels and the moments, and our own scripts find the band edges among them.", "caveats": ["Spin–orbit coupling, which is left out, may narrow this gap. In our tests on 202 insulators with thallium, pooled over methods from PBE and r²SCAN to hybrids and G₀W₀, it took 0.15 eV off the gap in the median, and up to 1.0.", "The authors of HISS fitted its three parameters partly to the band gaps of a small set of solids, and this crystal may have been among them."]}, "notes": ["The DFT code calculated the crystal as relaxed in r²SCAN+rVV10, with no atom moved, in HISS, which has exact exchange only at middle range, on PBE: at most 36%, where two electrons are 0.8 Å apart, and none where they meet or are far apart."], "values": {"band_gap_by_HISS_in_eV": 2.24, "excess_of_the_least_direct_gap_over_the_band_gap_by_HISS_in_eV": 0.1}, "structure": {"cell": {"a": 7.682, "b": 8.34, "c": 13.541, "beta": 123.75}, "sites": [["Tl", "4e", 0.2903, 0.096, 0.753], ["Te", "2a", 0, 0, 0], ["I", "4e", 0.1619, 0.0061, 0.2553], ["I", "4e", 0.2266, 0.6947, 0.0394], ["I", "4e", 0.3616, 0.1917, 0.0443]], "relaxed_in": "r²SCAN+rVV10", "starting_structure": "a measured one from the Crystallography Open Database"}, "notes_on_the_results": {"notes": ["Band gap (HISS): 2.24 eV, indirect, from a point near k = (0.08, 0.19, −0.26) to the zone-boundary point k = (0.5, 0, 0). The least direct gap is 2.34 eV, at the zone-boundary point k = (0.5, 0, 0). Spin–orbit coupling, which is left out, may narrow this gap. In our tests on 202 insulators with thallium, pooled over methods from PBE and r²SCAN to hybrids and G₀W₀, it took 0.15 eV off the gap in the median, and up to 1.0. r²SCAN+rVV10's own gap is 1.67 eV, and its least direct gap is 1.78 eV. Here k is in the reciprocal axes of the conventional cell."]}, "run_times": {"this_calculation": ["HISS single point with band energies (18 atoms, 18 k-points, bands at 8 k-points): 4.8 min on 32 vCPUs (AMD EPYC)."]}}